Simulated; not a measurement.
{"formula": "SrCaPd2Zn", "space_group": "Imm2", "property": "optical response and colour of a metal", "method": {"name": "r²SCAN", "program": "dft", "known_error": "In our tests on 21 metals, its reflectance near 633 nm missed the measured one by 4 percentage points in the median, but by 19 to 28 in copper, TiN and AuAl₂, and in an earlier test by 38 in VN."}, "notes": ["The spectrum is that of independent particles, without local fields or spin–orbit coupling. The free electrons' damping isn't calculated, but taken as 0.1 eV. The transitions between bands are smeared by 0.1 eV, and their lifetimes, which would smooth peaks and dips, are left out.", "A reflectance is a flat surface's at normal incidence, and the colour is that of its mirror reflection in daylight. They and ε are means over polarisations. The film is free-standing and has that mean ε, and the sunlight is AM1.5G. The sphere is far smaller than the wavelength, and a value for a range is a mean over photon energy.", "The lowest plasmon is taken as the first energy at which ε₁ rises through zero with an ε₂ under 2, or under 5 if that zero is sharp. The strongest peak of energy loss can lie far higher."], "values": {"unscreened_plasma_energy_of_free_electrons_eV": 4.69, "least_unscreened_plasma_energy_over_polarisations_eV": 4.05, "polarisation_of_plasmon_and_onset": "along a", "lowest_plasmon_eV": 7.14, "interband_onset_eV": null, "reflectance_percent": {"450 nm": 43, "550 nm": 51, "633 nm": 50, "650 nm": 54}, "permittivity_at_633_nm": {"ε1": -3.5, "ε2": 8.6}, "interband_ε2": {"0.5 eV": 35, "0.75 eV": 36, "1 eV": 27, "1.25 eV": 18, "1.5 eV": 13, "2 eV": 8.7, "3 eV": 6.2, "5 eV": 4.1}, "plasmonic_quality_−ε1/ε2_at_633_nm": 0.41, "colour_CIELAB": {"L*": 76, "a*": -4, "b*": 6, "C*": 7}, "sunlight_absorbed_by_an_opaque_piece_percent": 40, "daylight_through_a_10_nm_film_percent": 42, "width_of_hyperbolic_range_eV": 0.0, "absorption_of_a_small_sphere_in_water_um2_per_um3": {"400 to 700 nm": 30, "700 to 1350 nm": 7.6}, "mean_interband_ε2_from_800_to_2500_nm": 26}, "structure": {"cell": {"a": 4.316, "b": 5.781, "c": 9.06}, "sites": [["Sr", "2a", 0, 0, 0], ["Ca", "2a", 0, 0, 0.3932], ["Pd", "4d", 0, 0.2513, 0.6985], ["Zn", "2b", 0, 0.5, 0.1973]], "relaxed_in": "r²SCAN", "starting_structure": "a calculated one from the Open Quantum Materials Database"}, "ground_state": {"method": "r²SCAN", "program": "dft", "energy_above_hull_meV_per_atom": 8, "magnetic_order": "none"}, "notes_on_the_results": {"notes": ["The free electrons' plasma energy is 4.69 eV (5.5 along a, 4.4 along b and 4.0 along c). The plasmon is given for light polarised along a, where the crystal conducts best. With the transitions between bands, the lowest plasmon lies at 7.14 eV, where that polarisation's ε₁ rises through zero and ε₂, with the free electrons' part, is 1.6. By axis, the lowest plasmons are: 7.14 eV along a, 6.45 eV along b and none under 8 eV (a zero at 1.94 eV is too damped) along c.", "For light polarised along a, the ε₂ of the transitions between bands is already over 1 at 0.3 eV, the lowest energy that is looked at, so no onset is given. A clear window, in which it stays under 1 just above the plasmon, is looked for only where the plasmon lies under 5 eV.", "At 633 nm, by axis, ε is −5.5 + 6.7i along a, −5.3 + 12i along b and 0.08 + 7.2i along c. Depending on the polarisation, it reflects 59% along a, 56% along b and 37% along c, a contrast of 22 points.", "The absorption of a small sphere of it in water has no strong, clear peak between 0.5 and 5 eV, but rises to 105 μm² per μm³ by 5 eV. The sphere's plasmon needs ε₁ near −3.5 and a small ε₂.", "From 1.94 eV to 4.44 eV, ε₁ is negative for one polarisation and positive for another, and that is the widest of several such stretches. But to count as hyperbolic it has to be larger in size than ε₂ in both, and no such range is 0.05 eV wide. Within that stretch it comes nearest at 3.74 eV, where ε is −1.5 + 6.0i along a, −3.8 + 5.6i along b and 4.5 + 6.6i along c."]}, "run_times": {"this_property": ["r²SCAN single point with independent-particle optics (5 atoms, 576 k-points, 53 empty bands, k·p interpolation between the k-points): 13 min on 4 vCPUs (AMD EPYC)."]}}